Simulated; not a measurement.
{"formula": "Pd2AuBr6", "space_group": "C2/m", "property": "magnetic ground state among collinear orders", "method": {"name": "r²SCAN+rVV10", "program": "dft", "known_error": "On insulators without a U in our tests, it told rightly whether a magnet has a net moment or is an antiferromagnet in 124 of 135, missed measured ordered moments by 0.4 μB on average, and gave an order to 9 of 22 that really have none. Its competing phases and elements may have used any of our builds. Put on one zero, their energies agreed within 0.13 meV per atom in nine of ten, but about one magnetic run in fifty ended in another state."}, "notes": ["The moments are spins alone, and a site's is that within a sphere whose radius is about 0.4 of its atom's shortest bond.", "A label such as Br2 counts that element's sites, in the structure's order.", "The values with spin–orbit coupling rest on a further run, with no atom moved and the spins started along c. All the others leave it out.", "Without a U, the gap in r²SCAN+rVV10 of a compound with moments on an open d shell can be several times too narrow."], "caution": "Some of these results are doubtful; see the notes after them.", "structure": {"cell": {"a": 7.724, "b": 12.911, "c": 6.285, "beta": 119.3}, "sites": [["Pd", "4e", 0.25, 0.25, 0], ["Au", "2c", 0, 0, 0.5], ["Br", "4g", 0, 0.1349, 0], ["Br", "8j", 0.2265, 0.3611, 0.3026]], "relaxed_in": "r²SCAN+rVV10", "starting_structure": "a calculated one from the Alexandria database"}, "values": {"magnetic_order": "antiferromagnetic", "kind_of_order_is_decided_in_this_method": true, "net_moment_μB_per_formula_unit": 0.0, "site_moments_μB": {"Au": [0.3, -0.3], "Br2": [0.09, -0.09]}, "with_spin_orbit": {"sizes_of_spin_moments_μB": {"Au": 0.3}}, "without_it_on_the_same_k_points": {"sizes_of_spin_moments_μB": {"Au": 0.3}}, "list_of_orders": [{"order": "the ground state's order (spins opposed in all of the Au–Au pairs at 6.28 Å, all at 7.19 Å and none at 7.52 Å)", "energy_meV_per_magnetic_atom": -10.5}, {"order": "spins opposed in all of the Au–Au pairs at 6.28 Å, all at 7.19 Å and all at 7.52 Å", "energy_meV_per_magnetic_atom": -10.3}, {"order": "spins opposed in all of the Au–Au pairs at 6.28 Å, none at 7.19 Å and half at 7.52 Å", "energy_meV_per_magnetic_atom": -0.5}, {"order": "parallel spins", "energy_meV_per_magnetic_atom": 0}]}, "ground_state": {"method": "r²SCAN+rVV10", "program": "dft", "energy_above_hull_meV_per_atom": 84}, "notes_on_the_results": {"notes": ["By their coarse meshes of k-points, the list's energies can be several meV off.", "Spins are opposed in all of the Au–Au pairs at 6.28 Å and in all at 7.19 Å. The spins form alternating (001) layers, 5.5 Å apart.", "This is the lowest state found from nine collinear starts. The list's distances and energies, per Au, are from rougher runs with fewer k-points, on the structure relaxed from parallel spins. With the full k-points, and relaxed only where that promised a gain, this state lies 10.9 meV per Au below parallel spins. Relaxing this order promised next to no gain, so its structure is the one to which the parallel start relaxed. The list leaves out further states, from +2.0 up."]}}